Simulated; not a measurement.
{"formula": "K3NbO3S", "space_group": "P2_1/m", "property": "electric field gradients and quadrupole couplings", "method": {"name": "r²SCAN", "program": "dft", "known_error": "In our tests on 74 crystals, 83 quadrupole couplings of various elements lay typically 10% from the measured ones, and within 25% four times in five, though small ones can be far off."}, "notes": ["The gradients are for atoms at rest. Vzz is the tensor's principal value of largest size. A coupling is the size of eQVzz/h, for the isotope's tabulated quadrupole moment Q (Stone, IAEA, INDC(NDS)-0833, 2021). A site's number counts its element's sites in the structure's order.", "The remaining notes are on the crystal's structure and ground state.", "In a wide-gap oxide of Ti, V, Nb, Ta, Mo or W, the gap in r²SCAN is typically 0 to 15% below the measured edge of absorption, by our tests."], "caution": "Some of these results are doubtful; see the notes after them.", "structure": {"cell": {"a": 6.815, "b": 6.115, "c": 8.883, "beta": 103.95}, "sites": [["K", "2e", 0.191, 0.25, 0.033], ["K", "2e", 0.2548, 0.25, 0.4955], ["K", "2e", 0.7322, 0.25, 0.2185], ["Nb", "2e", 0.7887, 0.25, 0.7096], ["O", "2e", 0.6748, 0.25, 0.5011], ["O", "4f", 0.0526, 0.5081, 0.2369], ["S", "2e", 0.5334, 0.25, 0.8483]], "relaxed_in": "r²SCAN", "starting_structure": "a calculated one from the Open Quantum Materials Database"}, "values": {"sites": {"K1": {"Vzz_1e21_V_per_m2": -2.47, "asymmetry": 1.0, "isotope": "39K", "quadrupole_coupling_size_MHz": 3.6, "highest_NQR_line_MHz": 2.08}, "K2": {"Vzz_1e21_V_per_m2": -2.37, "asymmetry": 0.77, "isotope": "39K", "quadrupole_coupling_size_MHz": 3.45, "highest_NQR_line_MHz": 1.89}, "K3": {"Vzz_1e21_V_per_m2": -1.2, "asymmetry": 0.19, "isotope": "39K", "quadrupole_coupling_size_MHz": 1.75, "highest_NQR_line_MHz": 0.88}, "Nb": {"Vzz_1e21_V_per_m2": 4.6, "asymmetry": 0.39, "Vzz_axis": "at 70° to its shortest bond (to O)", "isotope": "93Nb", "quadrupole_coupling_size_MHz": 35.6, "highest_NQR_line_MHz": 5.86}, "O1": {"Vzz_1e21_V_per_m2": 1.79, "asymmetry": 0.63, "isotope": "17O", "quadrupole_coupling_size_MHz": 1.11, "highest_NQR_line_MHz": 0.312}, "O2": {"Vzz_1e21_V_per_m2": 1.83, "asymmetry": 0.48, "isotope": "17O", "quadrupole_coupling_size_MHz": 1.13, "highest_NQR_line_MHz": 0.326}, "S": {"Vzz_1e21_V_per_m2": 1.43, "asymmetry": 0.75, "isotope": "33S", "quadrupole_coupling_size_MHz": 2.4, "highest_NQR_line_MHz": 1.31}}}, "ground_state": {"method": "r²SCAN", "program": "dft", "energy_above_hull_meV_per_atom": 20, "magnetic_order": "none"}, "notes_on_the_results": {"notes": ["By Löwdin's projections, Nb's d orbitals hold 3.42 electrons, and dxy + dx²−y² − (dxz + dyz)/2 − dz² is −0.02, with z along the axis of Vzz. These counts move charge from anions to cations, so they compare only between sites with like neighbours, and to about 0.03 electron. A positive imbalance makes Vzz more positive, but uneven p orbitals, which aren't counted, often outweigh it.", "Where the asymmetry is near 1, Vzz's sign and axis say little."]}, "run_times": {"this_property": ["r²SCAN single point with electric field gradients (16 atoms, 120 k-points): 11 s on 16 vCPUs (Intel Xeon).", "r²SCAN single point (16 atoms, 120 k-points): 16 s on 16 vCPUs (Intel Xeon).", "Together these used 7.2 vCPU-minutes."]}}